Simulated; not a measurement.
{"series": "The residual resistivity of Mo (bcc) with Ag on sites of Mo", "what_changes": "their number", "about": "These values are gathered from the members' own records, and the series may have further members that aren't given here. A pair of members is compared in the methods that have both. The methods disagree on it if two put it in opposite orders, each by more than any stated margin, and it's otherwise too close to tell if one is within that margin. Signs are counted likewise. A percentage is null where the mean size is within the margin. Agreement between methods doesn't show that they're right.", "quantities": [{"quantity": "the residual resistivity, in µΩ·cm", "methods_and_checks": ["The Kubo–Greenwood formula on plane-wave DFT in VASP, with our own extrapolation from an added scattering rate η to none, in three random supercells of about 200 sites, with their atoms at rest after relaxations by a learned potential and then PBEsol. The cells' scatter leaves a value unsure by several per cent or more, in all the methods alike, so close members' order is unsure. We didn't calculate whether a crystal would hold so much disorder. We compared about 680 of our results with about 3 defects for each 100 sites, in PBEsol, with the dilute limit by another method and program, which they needn't match exactly. In hosts with ample carriers, about 530 defects with no spin gave a median of 0.99 times that limit, with four fifths between 0.78 and 1.22 times, and all between 0.3 and 2.5. Another 70 weak scatterers, whose limit is under 5 µΩ·cm, gave 0.8 to 2.3 times, and 34 that were run with spin 0.2 to 1.9. In semimetals and other hosts with few carriers, 46 gave 0.1 to 3.3 times. That leaves out the cases that we call unresolved and ten whose guests lay in another place, and no larger amount was compared. The functionals share these errors, so their spread is no bound on them. This method narrowly passed its lab check on crystals. r²SCAN (or PBEsol, for three with moments) was off by a factor of 1.32 on average, where our limit for passing is 1.35, against the measured residual resistivities of 21 crystals with 2 to 26% of vacancies or solutes. It gave 0.6 to 1.3 times the measured value, but 3.5 times for one nitride whose perfect crystal is unstable. It put in the right order all ten pairs that differ only in amount, and whose measured values differ by over 20%. None had interstitials or exchanged atoms, and none was of NiAl, TiN, Ru, Mo, Rh or Ir."], "members": [{"member": "3.0 for each 100 of all its sites", "r²SCAN": 20.9, "PBEsol": 21.5, "LDA": 21.5}, {"member": "6.0 for each 100 of all its sites", "r²SCAN": 36.0, "PBEsol": 36.9, "LDA": 36.9}, {"member": "12.0 for each 100 of all its sites", "r²SCAN": 63.5, "PBEsol": 63.5, "LDA": 63.1}], "agreement": {"margin": 2.0, "all methods": {"on_each_member's_sign": {"agree": 3, "disagree": 0}, "on_each_pair's_order": {"agree": 3, "disagree": 0}}, "PBEsol against r²SCAN": {"on_each_member's_sign": {"agree": 3, "disagree": 0}, "on_each_pair's_order": {"agree": 3, "disagree": 0}, "mean_difference": 0.5, "mean_absolute_difference_as_percent_of_the_mean_size": 1.2, "mean_absolute_difference_in_changes_between_members_as_percent_of_their_mean_size": 2.1}, "LDA against r²SCAN": {"on_each_member's_sign": {"agree": 3, "disagree": 0}, "on_each_pair's_order": {"agree": 3, "disagree": 0}, "mean_difference": 0.367, "mean_absolute_difference_as_percent_of_the_mean_size": 1.6, "mean_absolute_difference_in_changes_between_members_as_percent_of_their_mean_size": 3.1}}}]}